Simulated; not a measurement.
{"formula": "PtS", "space_group": "P4_2/mmc", "property": "point defect", "of": {"defect": "Pt vacancy"}, "method": {"name": "HSE06 supercell at one k-point, with the atoms held where r²SCAN left them after a search in PBEsol, and corrected for its size", "program": "VASP 6.6.1, with our DFT code for the band gap and the permittivities, and pydefect 0.10.1 for the correction", "known_error": "This sort of defect wasn't checked systematically, but donors' levels deeper than 0.1 eV were 0.3 eV from measured ones on average, and anion vacancies' 0.5 eV."}, "notes": ["Charges from +2 to −2 were calculated, in a supercell of 48 atoms whose images lie 9.9 Å apart. There, at one mean-value k-point, away from Γ, VASP relaxed 19 defect structures with PBEsol, and then, with r²SCAN, the best at each charge that the defect held. A relaxation stops, often at its first step in the second functional, once it is predicted to gain under 4 meV more in the first or 8 meV in the second, and that gain is counted. One that runs out of steps may have up to 50 meV left. The size correction (after Kumagai and Oba) uses a static permittivity of 12.3 to 16.5 by axis.", "At a charge of 0 or above, the vacancy's holes can bond the anions around it in many ways. So further starting structures brought those anions together, or moved one towards the empty site. The most promising new structures, if any, were also relaxed in r²SCAN, and count where it finds them clearly lower. A still lower one isn't ruled out."], "caution": "The crystal's structure or ground state is in some doubt; see the notes after the results.", "structure": {"cell": {"a": 3.495, "c": 6.112}, "sites": [["Pt", "2c", 0, 0.5, 0], ["S", "2e", 0, 0, 0.25]], "relaxed_in": "r²SCAN", "starting_structure": "a measured one from the Crystallography Open Database"}, "values": {"host_band_gap_eV": 1.66, "stable_charges": [0, -1, -2], "transition_levels": [{"charges": "0/-1", "above_valence_band_eV": 0.34, "below_conduction_band_eV": 1.32}, {"charges": "-1/-2", "above_valence_band_eV": 0.73, "below_conduction_band_eV": 0.93}]}, "ground_state": {"method": "r²SCAN", "program": "our DFT code", "energy_above_hull_meV_per_atom": 0, "magnetic_order": "none"}, "notes_on_the_results": {"notes": ["VASP then ran HSE06 on three of the defect's structures and on the perfect cell, with the atoms held. Those are the states that were stable in r²SCAN or might become so, and the hybrid hasn't tested any other charge. The valence-band top is the perfect cell's highest level, moved by r²SCAN's step from its k-point to the true top, and the gap of 1.7 eV is HSE06's by our DFT code. These values leave out spin–orbit coupling, which narrows the ground state's gap by 0.09 eV.", "As the Fermi level rises through the gap, the defect's charge goes from 0 to −1, then −2. (0/−1) lies 0.34 eV above the valence-band top and 1.32 eV below the conduction-band bottom. (−1/−2) lies 0.73 eV above the valence-band top and 0.93 eV below the conduction-band bottom. No positive state was found to be stable in the gap.", "Counting from the valence-band top, the study from r²SCAN's energies, in the same gap, has (0/−1) at 0.59 eV; (−1/−2) at 0.92 eV.", "At a charge of −2, its 4 nearest S (at first 2.32 Å away) move about 0.05 Å inwards. At a charge of −1, with one unpaired electron and 64% of the atoms' spin on four S and two Pt, its 4 nearest S (at first 2.32 Å away) move by under 0.05 Å on average. At a charge of 0, its 4 nearest S (at first 2.32 Å away) move by under 0.05 Å on average.", "The remaining notes are on the crystal's structure and ground state.", "Learned potentials relaxed some other structures of this formula and put them higher, and DFT didn't calculate them, so one may still be lower.", "At its size, the gap in r²SCAN is typically 20 to 40% too narrow, by our tests, and can be under half the real one."]}, "run_times": {"this_property": ["Our DFT code, r²SCAN single point (4 atoms, 128 k-points): 7 s on 4 vCPUs (AMD EPYC).", "Our DFT code, HSE06 single point with band energies (4 atoms, 216 k-points, bands at 2 k-points): 18 s on 16 vCPUs (AMD EPYC).", "Our DFT code, r²SCAN single point with band energies (4 atoms, 405 k-points, bands at 4 k-points): 8 s on 4 vCPUs (AMD EPYC).", "Our DFT code, r²SCAN DFPT Γ-point phonons, permittivity and Born charges with their ground state (4 atoms, 486 k-points, 11×11×11 k-mesh for the density and further k-points of its own for the field's response): 31 s on 16 vCPUs (AMD EPYC).", "pydefect, finite-size charge corrections, 17 runs: 2 to 4 s each on 4 vCPUs, summing to 36 s.", "Its runs, timed or not, include those on the perfect crystal, and the semilocal search for the defect's structures."]}}